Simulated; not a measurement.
{"formula": "MgFeAlO4", "space_group": "Imma", "property": "effective masses", "method": {"name": "r²SCAN+U without spin–orbit coupling or phonons, as the bare bands' conductivity masses, averaged over each edge's carriers at 300 K", "program": "The DFT code and BoltzTraP2 26.3.1"}, "notes": ["A carrier's mass is the harmonic mean over directions.", "The distance to the next band is the least at one k-point, among the states within 0.1 eV of the edge.", "The moments are held in their order, which a real crystal may have lost at 300 K. Another order, even of nearly the same energy, can halve or double a heavy mass.", "Values are capped at 50 mₑ. A heavier mass is only rough, and the interpolation's noise can make it far too light.", "These masses can depend strongly on the U, and with the same U two codes differed by a quarter in one of our tests. Real carriers in such a crystal may hop as small polarons, which are left out.", "The remaining notes are on the crystal's structure and ground state.", "In our tests on oxides, the gap in r²SCAN with a U missed measured ones by 0.5 eV on average, and was about as often too wide as too narrow.", "r²SCAN+U can choose the wrong magnetic order, or give one to a crystal that really has none."], "caution": "Some of these results are doubtful; see the notes after them.", "structure": {"cell": {"a": 5.781, "b": 5.815, "c": 8.246}, "sites": [["Mg", "4a", 0, 0, 0], ["Fe", "4e", 0, 0.25, 0.618], ["Al", "4c", 0.25, 0.25, 0.25], ["O", "8h", 0, 0.0257, 0.2488], ["O", "8i", 0.2423, 0.25, 0.0203]], "relaxed_in": "r²SCAN+U (U = 2.5 eV on Fe)", "starting_structure": "a calculated one from the Alexandria database"}, "values": {"electron_mass_mₑ": 22, "electron_masses_by_direction_mₑ": {"along a": 16, "along b": 19, "along c": "over 50"}, "electron_density_of_states_mass_mₑ": 20, "effective_density_of_conduction_states_at_300_K_per_cm3": 2.2e+21, "distance_to_the_next_conduction_band_of_its_spin_eV": 0.0, "hole_mass_mₑ": 1.8, "hole_masses_by_direction_mₑ": {"along a": 0.72, "along c": 5.3, "along b": 12}, "hole_density_of_states_mass_mₑ": 4.3, "effective_density_of_valence_states_at_300_K_per_cm3": 2.2e+20, "distance_to_the_next_valence_band_of_its_spin_eV": 0.01}, "ground_state": {"method": "r²SCAN+U", "program": "dft", "energy_above_hull_meV_per_atom": 31, "magnetic_order": "antiferromagnetic"}, "notes_on_the_results": {"notes": ["Electrons: 16.0 mₑ along a, 18.6 along b and 53 along c, with a harmonic mean of 22.2. Their density-of-states mass, with all bands and valleys, is 19.9 mₑ. At the edge's own wavevector, the next band of its spin lies 0.05 eV higher. Among the states within 0.1 eV of the edge, that vertical distance falls to zero.", "The magnetic cell is twice as large as the crystal's primitive cell. That folds the bands, so the next band can be the same one, brought from another wavevector."], "on_the_method": {"known_error": "We have no test on magnets or on bands as narrow as its electrons', whose masses depend strongly on the functional and the U, and whose real carriers often hop as small polarons."}}, "run_times": {"this_property": ["r²SCAN+U single point with band energies, 5 runs (28 atoms, 150 k-points, spin-polarised): from 16 s (bands at 45 k-points) to 1.7 min (bands at 320 k-points) on 16 vCPUs (AMD EPYC), summing to 4.3 min.", "BoltzTraP2, band interpolation and Boltzmann transport (28 atoms, 28 bands, 499 irreducible k-points): 9 s on 4 vCPUs (AMD EPYC).", "Together these used 70 vCPU-minutes."]}}